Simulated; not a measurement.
{"formula": "Cu2MnSnS4", "space_group": "I-42m", "property": "surface energy and band edges", "of": {"face": "(1 0 3)", "terminations": ["Cu, with S at 0.29 Å and Sn at 0.75 Å beneath it as cut", "S, with Mn at 0.47 Å beneath it as cut"]}, "method": {"name": "r²SCAN on a slab", "program": "dft"}, "notes": ["The cut breaks 7.4 Cu–S (2.30 Å), 1.9 Mn–S (2.41 Å) and 1.9 Sn–S (2.44 Å) bonds per nm², for the two new faces together.", "The slab's two sides differ, so its energy and stress are their means, and any pair of numbers is in the order of the terminations.", "The slab is bare and stoichiometric. A learned potential (PET-OMat) chose its cut.", "The values leave out spin–orbit coupling.", "The remaining notes are on the crystal's structure and ground state.", "r²SCAN can choose the wrong magnetic order, or give one to a crystal that really has none."], "caution": "Some of these results are doubtful; see the notes after them.", "structure": {"cell": {"a": 5.485, "c": 10.806}, "sites": [["Cu", "4d", 0, 0.5, 0.25], ["Mn", "2a", 0, 0, 0], ["Sn", "2b", 0, 0, 0.5], ["S", "8i", 0.2482, 0.2482, 0.1349]], "relaxed_in": "r²SCAN", "starting_structure": "a calculated one from the Materials Project", "slab": {"atoms": 48, "thickness_A": 18.1, "surface_cell": {"a": 5.49, "b": 10.22, "gamma": 105.6}}}, "values": {"mean_surface_energy_J_per_m2": null, "ionisation_energy_eV": null, "electron_affinity_eV": null}, "ground_state": {"method": "r²SCAN", "program": "dft", "energy_above_hull_meV_per_atom": 8, "magnetic_order": "antiferromagnetic"}, "notes_on_the_results": {"notes": ["As cut, the slab has an electric field inside, from a polar cut or from charge that passes between its sides, and it wasn't relaxed. Another termination of this face needn't have one. Such a field tilts a slab's levels, and makes its energy depend on its thickness. So its figures are unreliable, and none is given as a value.", "The remaining notes are on the crystal's structure and ground state.", "Without a U, the gap in r²SCAN of a compound with moments on an open d shell can be several times too narrow."], "on_the_method": {"known_error": "None applies, since it gives no value."}}, "run_times": {"this_property": ["The learned potential PET-OMat, first guess at the structure, which DFT may not use (16 atoms): 15 s on 4 vCPUs (Intel Xeon).", "The learned potential PET-OMat, screening and relaxations of candidate slabs, 5 runs: from 60 s (at most 96 atoms, 1 face) to 6.4 min (at most 96 atoms, 12 faces) on 16 vCPUs (AMD EPYC), summing to 12 min.", "r²SCAN relaxation in a fixed cell, 10 runs (spin-polarised, cell with vacuum): from 69 s (32 atoms, 15 k-points, 4 steps) to 17 min (64 atoms, 16 k-points, 12 steps) on 16 vCPUs (AMD EPYC), summing to 56 min.", "r²SCAN relaxation in a fixed cell (80 atoms, 18 k-points, spin-polarised, cell with vacuum, 6 steps): 5.9 min on 32 vCPUs (AMD EPYC).", "r²SCAN single point, 28 runs (spin-polarised): from 23 s (16 atoms, 99 k-points) to 16 min (80 atoms, 45 k-points, cell with vacuum) on 16 vCPUs (AMD EPYC), summing to 2.1 h.", "r²SCAN single point, 3 runs (spin-polarised, cell with vacuum): from 4.5 min to 22 min (both of those: 80 atoms, 45 k-points) on 32 vCPUs (AMD EPYC), summing to 32 min.", "r²SCAN single point with band energies, 3 runs (spin-polarised): from 14 s (16 atoms, 64 k-points, bands at 1 k-point) to 22 min (96 atoms, 30 k-points, bands at 14 k-points, cell with vacuum) on 16 vCPUs (AMD EPYC), summing to 25 min.", "r²SCAN single point with band energies (16 atoms, 24 k-points, bands at 1 k-point, spin-polarised): 22 s on 4 vCPUs (AMD EPYC).", "HSE06 single point (16 atoms, 24 k-points, spin-polarised): 44 s on 16 vCPUs (AMD EPYC).", "HSE06 single point (32 atoms, 6 k-points, spin-polarised, cell with vacuum): 41 min on 16 vCPUs (AMD EPYC).", "HSE06 single point, 2 runs (48 atoms, 8 k-points, spin-polarised, cell with vacuum): 1.9 to 2.7 h each on 32 vCPUs (AMD EPYC).", "HSE06 single point, unfinished (64 atoms, 4 k-points, spin-polarised, cell with vacuum): 7.5 h on 32 vCPUs (AMD EPYC).", "Together these used 476 vCPU-hours.", "These runs were for 6 cuts of its faces together."]}}